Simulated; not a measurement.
{"formula": "Y2PdAl", "space_group": "Fm-3m", "property": "orbital make-up of the electronic states", "method": {"name": "r²SCAN, with Löwdin's projections of the states", "program": "our DFT code", "known_error": "In our tests on 61 crystals, our DFT code and VASP agreed within 0.05 eV on a centre and 1 point on a share nine times in ten, but another choice of orbitals often changes a share by 10 to 60% of itself, and typically moves a centre by 0.1 eV, or by 0.3 for an early metal's d and 0.7 for a metal's p."}, "notes": ["Our DFT code projects the states on free atoms' orbitals, made orthogonal by Löwdin's method, and our own script averages over energy, so counts and shares are approximate.", "A shell's centre is the mean energy of the middle 80% of its filled states, over all its element's atoms, and its marks are the means around their 10% and 90% points. Its count includes its share of the bonds, so a formally empty shell has one too.", "Energies are from the Fermi level, and states are counted down to −12 eV, or −17 for Y 4d and Al 3p. A shell may have gaps between its marks, so its centre is a mean and needn't be a level. Weight in a distant band can pull a mark far out, and the centre too.", "Densities of states are of both spins, and are converged to about 5%, except beside narrow peaks and in dips. Those at the Fermi level are averaged over about 0.1 eV, so beside a steep edge they take in its tail.", "The rest of the states lies in shells that aren't named, such as most elements' outer s, or in no orbital, as between the atoms. Most metals' empty p shells aren't projected on, so their neighbours' counts and shares take in part of that weight.", "The d shell of Y is wide enough to take in part of the neighbours' states, so its weight in the filled states and at the Fermi level can be too high."], "caution": "The crystal's structure or ground state is in some doubt; see the notes after the results.", "structure": {"cell": {"a": 7.151}, "sites": [["Y", "8c", 0.25, 0.25, 0.25], ["Pd", "4a", 0, 0, 0], ["Al", "4b", 0.5, 0.5, 0.5]], "relaxed_in": "r²SCAN", "starting_structure": "a calculated one from the Alexandria database"}, "values": {"filled_shells": {"Y 4d": {"electrons_per_atom": 2.0, "centre_eV": -2.12, "lower_mark_eV": -4.5, "upper_mark_eV": -0.4}, "Pd 4d": {"electrons_per_atom": 9.3, "centre_eV": -3.12, "lower_mark_eV": -3.6, "upper_mark_eV": -2.2}, "Al 3p": {"electrons_per_atom": 2.5, "centre_eV": -1.81, "lower_mark_eV": -3.8, "upper_mark_eV": -0.3}}, "states_at_the_fermi_level_per_eV_per_atom": 0.72, "mean_states_per_eV_per_atom_in_ranges_from_the_fermi_level": {"−1.5 to 0 eV": 0.64, "−0.3 to 0 eV": 0.61, "0 to 0.3 eV": 0.58, "0 to 1.5 eV": 0.81}, "shares_at_the_fermi_level_percent": {"Y 4d": 45, "Al 3p": 32, "Pd 4d": 16, "the rest": 8}, "states_at_the_fermi_level_per_eV_per_atom_of_its_element": {"Y 4d": 0.65, "Pd 4d": 0.45, "Al 3p": 0.93}}, "ground_state": {"method": "r²SCAN", "program": "our DFT code", "energy_above_hull_meV_per_atom": 98, "magnetic_order": "none"}, "notes_on_the_results": {"notes": ["Within 1.5 eV of the Fermi level the density of states, per eV and atom and averaged over about 0.1 eV, is highest (1.58) at +0.70 eV. It stays above half of that from +0.53 to +0.83 eV. Within 1.5 eV of the Fermi level it is lowest (0.41) at +0.95 eV.", "The remaining notes are on the crystal's structure and ground state.", "Another structure of this formula, one from Alexandria in space group P4/mmm, lies 53 meV per atom below the crystal."]}, "run_times": {"this_property": ["Our DFT code, r²SCAN single point with density of states (4 atoms, 9×9×9 k-mesh, 16×16×16 k-mesh for the density of states): 12 s on 4 vCPUs (Intel Xeon)."]}}